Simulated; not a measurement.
{"formula": "Fe2TiSi", "space_group": "Fm-3m", "property": "Seebeck coefficient against doping and temperature", "of": {"carriers": "holes"}, "method": {"name": "Boltzmann equation at a constant relaxation time, on r²SCAN's bands with spin–orbit coupling", "program": "The DFT code and BoltzTraP2 26.3.1", "known_error": "In our tests on 18 doped crystals with gaps under 1 eV in r²SCAN, it missed 76 measured coefficients by 24 μV/K in the median, and nine in ten by under 100."}, "notes": ["BoltzTraP2 interpolated the bands from 135 k-points that symmetry leaves distinct, and misses further points near the edges by about 1 meV.", "Each mass is that of one parabolic band with as many holes and the same conductivity or Seebeck coefficient. Those are of the holes alone, and count the undoped crystal's own among them.", "While one sign of carrier conducts, the coefficient depends on how the relaxation time changes with energy, and not on its length. The second set of values has scattering in proportion to the density of states, which in doped crystals missed measurements by more, nearly always falling short, and sometimes had the wrong sign.", "Doping only moves the Fermi level in the static crystal's bands, which is crude at 10²¹ per cm³. Phonon drag and polarons are left out, and whether the crystal can be so doped or so heated isn't calculated.", "The remaining notes are on the crystal's structure and ground state.", "In an intermetallic compound, boride, carbide or silicide of a transition metal, the gap in r²SCAN can be too wide as well as too narrow."], "caution": "Some of these results are doubtful; see the notes after them.", "values": {"net_doping_per_cm3": [1e+18, 1e+19, 1e+20, 1e+21], "seebeck_coefficient_microvolt_per_K": {"300 K": [511, 317, 144, 48], "600 K": [590, 424, 237, 113], "900 K": [252, 398, 323, 177]}, "seebeck_coefficient_with_scattering_by_density_of_states_microvolt_per_K": {"300 K": [415, 229, 91, -3], "600 K": [531, 340, 159, 16], "900 K": [420, 382, 218, 53]}, "conductivity_over_relaxation_time_1e18_per_ohm_m_s": {"300 K": [0.043, 0.43, 4.1, 31], "600 K": [0.04, 0.37, 3.6, 27], "900 K": [0.26, 0.41, 2.8, 23]}, "undoped_seebeck_coefficient_microvolt_per_K": {"600 K": 316, "900 K": 220}, "undoped_seebeck_coefficient_with_scattering_by_density_of_states_microvolt_per_K": {"600 K": 634, "900 K": 423}, "undoped_conductivity_over_relaxation_time_1e18_per_ohm_m_s": {"600 K": 0.012, "900 K": 0.24}, "undoped_carriers_of_each_sign_per_cm3": {"600 K": 2.3e+17, "900 K": 6.2e+18}, "fermi_level_below_the_valence_band_top_eV": {"300 K": [-0.08, -0.02, 0.07, 0.25], "600 K": [-0.23, -0.11, 0.02, 0.22], "900 K": [-0.27, -0.22, -0.06, 0.16]}, "conductivity_mass_in_electron_masses": {"300 K": [0.65, 0.66, 0.69, 0.92], "600 K": [0.75, 0.76, 0.79, 1.0], "900 K": [0.96, 0.97, 1.0, 1.2]}, "seebeck_mass_in_electron_masses": {"300 K": [1.1, 1.2, 1.2, 1.6], "600 K": [1.4, 1.4, 1.4, 2.1], "900 K": [1.8, 1.8, 1.9, 2.6]}, "highest_power_factor_over_relaxation_time_1e10_W_per_m_K2_s": {"300 K": 8.6, "600 K": 34, "900 K": 71}, "doping_at_that_power_factor_per_cm3": {"300 K": 1e+20, "600 K": 1e+21, "900 K": 1e+21}, "seebeck_coefficient_at_that_power_factor_microvolt_per_K": {"300 K": 132, "600 K": 113, "900 K": 177}, "gap_of_these_bands_eV": 0.77}, "structure": {"cell": {"a": 5.644}, "sites": [["Fe", "8c", 0.25, 0.25, 0.25], ["Ti", "4a", 0, 0, 0], ["Si", "4b", 0.5, 0.5, 0.5]], "relaxed_in": "r²SCAN", "starting_structure": "a calculated one from the Materials Cloud three-dimensional crystals database, as copied in the data set Massive Atomic Diversity"}, "ground_state": {"method": "r²SCAN", "program": "dft", "energy_above_hull_meV_per_atom": 0, "magnetic_order": "none"}, "notes_on_the_results": {"notes": ["The undoped crystal's own electrons and holes change the coefficient by 10 μV/K or more up to 10¹⁸ per cm³ at 600 K and up to 10¹⁹ at 900 K, and the second set's often at heavier doping and lower temperature too. Those values hang on the gap, and on giving electrons and holes the same relaxation time.", "The bands have a gap of 0.77 eV, against a gap of 0.79 eV without spin–orbit coupling.", "Within 0.3 eV of their top, the valence bands have maxima at Γ (one valley) and at Γ (one valley, shared by 2 bands, 0.03 eV lower).", "The undoped values hang on the gap, and the coefficient above all on the assumption that electrons and holes have the same relaxation time. At 300 K the gap is too wide for the sums to give them.", "The highest power factor is sought among the dopings of 10¹⁷ to 10²¹ per cm³ that give the coefficient the carriers' own sign, and leave the Fermi level within 0.5 eV of the gap. At 600 and 900 K it is still rising at one of those limits."]}, "run_times": {"this_property": ["r²SCAN+SOC single point with band energies, 3 runs (4 atoms, 432 k-points): from 7 s (bands at 17 k-points) to 10 s (bands at 97 k-points) on 4 vCPUs (AMD EPYC), summing to 26 s.", "BoltzTraP2, band interpolation and Boltzmann transport (4 atoms, 7 bands, 135 irreducible k-points): 12 s on 4 vCPUs (Intel Xeon).", "BoltzTraP2, band interpolation and search for valleys (4 atoms, 7 bands, 135 irreducible k-points): 4 s on 4 vCPUs (Intel Xeon).", "Together these used 2.8 vCPU-minutes."]}}